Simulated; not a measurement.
{"formula": "LiCe2Br8", "space_group": "C2/m", "property": "magnetic ground state among collinear orders", "method": {"name": "r²SCAN+rVV10", "program": "dft", "known_error": "On compounds of Ce, Yb and the actinides in our tests, it told rightly whether a magnet has a net moment or is an antiferromagnet in 29 of 41, and gave moments to 30 of 43 that have no magnetic order. Its competing phases and elements may have used any of our builds. Put on one zero, their energies agreed within 0.13 meV per atom in nine of ten, but about one magnetic run in fifty ended in another state."}, "notes": ["The moments are spins alone, and a site's is that within a sphere whose radius is about 0.4 of its atom's shortest bond.", "r²SCAN leaves the 4f electron of trivalent Ce at the Fermi level, which can make an insulator a metal. A partly filled 4f shell has several states in r²SCAN, and a calculation can end in one that is up to 0.1 eV per atom above the lowest.", "Without a U, r²SCAN+rVV10 can turn an insulating oxide or halide with moments into a metal.", "r²SCAN+rVV10 can give a metal moments that are too large, or that the real one lacks, and can choose the wrong order.", "The moment on Ce is the spin alone, without the orbital moment, which opposes the spin and is usually larger."], "caution": "Some of these results are doubtful; see the notes after them.", "structure": {"cell": {"a": 19.624, "b": 4.048, "c": 8.082, "beta": 92.74}, "sites": [["Li", "2a", 0, 0, 0], ["Ce", "4i", 0.3478, 0, 0.6943], ["Br", "4i", 0.0988, 0, 0.5153], ["Br", "4i", 0.1402, 0, 0.0319], ["Br", "4i", 0.2667, 0, 0.3262], ["Br", "4i", 0.491, 0, 0.7814]], "relaxed_in": "r²SCAN+rVV10", "starting_structure": "a calculated one from the Alexandria database"}, "values": {"magnetic_order": "antiferromagnetic", "kind_of_order_is_decided_in_this_method": false, "net_moment_μB_per_formula_unit": 0.0, "site_moments_μB": {"Ce": [0.56, -0.56]}, "list_of_orders": [{"order": "spins opposed in none of the Ce–Ce pairs at 4.09 Å, none at 5.24 Å, none at 6.68 Å and all at 6.85 Å", "energy_meV_per_magnetic_atom": -0.1}, {"order": "parallel spins", "energy_meV_per_magnetic_atom": 0}, {"order": "spins opposed in none of the Ce–Ce pairs at 4.09 Å, all at 5.24 Å, none at 6.68 Å and all at 6.85 Å", "energy_meV_per_magnetic_atom": 0.5}, {"order": "the ground state's order (spins opposed in none of the Ce–Ce pairs at 4.09 Å, all at 5.24 Å, all at 6.68 Å and all at 6.85 Å)", "energy_meV_per_magnetic_atom": 0.6}, {"order": "spins opposed in all of the Ce–Ce pairs at 4.09 Å, half at 5.24 Å, half at 6.68 Å and none at 6.85 Å", "energy_meV_per_magnetic_atom": 5.7}]}, "ground_state": {"method": "r²SCAN+rVV10", "program": "dft", "energy_above_hull_meV_per_atom": 27}, "notes_on_the_results": {"notes": ["By their coarse meshes of k-points, the list's energies can be several meV off.", "The crystal's relaxation moved far from the starting structure.", "The magnetic order is undecided, since the lowest states are too close to rank with confidence. One of them has a net moment of 1.0 μB per formula unit, and the values are for another. Spins are parallel out to 4.05 Å, and opposed in all of the Ce–Ce pairs at 5.25 Å and in all at 6.71 Å. The spins form alternating (100) layers, 3.8 to 6.0 Å apart.", "This is the lowest state found from 16 collinear starts. The list's distances and energies, per Ce, are from rougher runs with fewer k-points, on the structure relaxed from parallel spins. With the two compared states relaxed and with the full k-points, this state lies 1.6 meV per Ce below parallel spins. The order that is lowest in the list has no final run to set against this one, so the pattern of the opposed spins is in doubt. The list leaves out further states, from +0.6 up.", "The ground state's Fermi level lies about 0.1 eV above a gap of about 0.3 eV, with 1 electron between them for every 11 atoms."]}}